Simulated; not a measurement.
{"formula": "Nb2O5", "space_group": "C2/m", "property": "Seebeck coefficient against doping and temperature", "of": {"carriers": "electrons"}, "method": {"name": "Boltzmann equation at a constant relaxation time, on r²SCAN's bands with spin–orbit coupling", "program": "The DFT code and BoltzTraP2 26.3.1", "known_error": "In our only tests with gaps over 1 eV in r²SCAN, on three oxides and TiCoSb, whose gaps reach 2.2 eV, it fell short of all 14 measured coefficients, typically by a third. Our checks add no k-points between the lines that a note describes, so a value can occasionally be off by several times what they show, above all where many bands cross near an edge, as in a supercell."}, "notes": ["Each mass is that of one parabolic band with as many electrons and the same conductivity or Seebeck coefficient.", "The values without an axis are for grains of all orientations side by side. In so low a symmetry the axes are the conductivity's principal ones, which are found anew at each doping and temperature.", "While one sign of carrier conducts, the coefficient depends on how the relaxation time changes with energy, and not on its length. The second set of values has scattering in proportion to the density of states, which in doped crystals missed measurements by more, nearly always falling short, and sometimes had the wrong sign.", "The highest power factor is sought among the dopings of 10¹⁷ to 10²¹ per cm³ that give the coefficient the carriers' own sign, and leave the Fermi level within 0.5 eV of the gap.", "Doping only moves the Fermi level in the static crystal's bands, which is crude at 10²¹ per cm³. Phonon drag and polarons are left out, and whether the crystal can be so doped or so heated isn't calculated.", "The remaining notes are on the crystal's structure and ground state.", "The gap in r²SCAN is typically 20 to 30% too narrow, by our tests."], "values": {"net_doping_per_cm3": [1e+18, 1e+19, 1e+20, 1e+21], "seebeck_coefficient_microvolt_per_K": {"300 K": [-464, -270, -100, -15], "600 K": [-549, -351, -164, -29], "900 K": [-596, -398, -205, -47]}, "seebeck_coefficient_with_scattering_by_density_of_states_microvolt_per_K": {"300 K": [-415, -222, -66, 16], "600 K": [-502, -305, -124, 15], "900 K": [-550, -352, -161, 5]}, "seebeck_coefficient_by_axis_microvolt_per_K": {"best conducting": {"300 K": [-470, -276, -111, -20], "600 K": [-561, -364, -176, -37], "900 K": [-608, -410, -217, -57]}, "second": {"300 K": [-460, -264, -88, 25], "600 K": [-533, -336, -146, 26], "900 K": [-574, -375, -181, 11]}, "third": {"300 K": [-452, -256, -73, -26], "600 K": [-517, -319, -126, -26], "900 K": [-560, -362, -168, -32]}}, "conductivity_over_relaxation_time_1e18_per_ohm_m_s": {"300 K": [0.038, 0.38, 3.5, 19], "600 K": [0.033, 0.33, 3.1, 18], "900 K": [0.029, 0.29, 2.7, 16]}, "conductivity_over_relaxation_time_by_axis_1e18_per_ohm_m_s": {"best conducting": {"300 K": [0.068, 0.67, 6.5, 45], "600 K": [0.064, 0.64, 6.2, 42], "900 K": [0.059, 0.59, 5.7, 39]}, "second": {"300 K": [0.028, 0.28, 2.4, 7.0], "600 K": [0.023, 0.22, 2.0, 6.7], "900 K": [0.018, 0.18, 1.6, 6.0]}, "third": {"300 K": [0.018, 0.18, 1.4, 4.6], "600 K": [0.013, 0.13, 1.1, 3.9], "900 K": [0.0099, 0.097, 0.83, 3.4]}}, "fermi_level_above_the_conduction_band_bottom_eV": {"300 K": [-0.07, -0.01, 0.08, 0.38], "600 K": [-0.21, -0.09, 0.06, 0.37], "900 K": [-0.36, -0.18, 0.02, 0.35]}, "conductivity_mass_in_electron_masses": {"300 K": [0.74, 0.75, 0.82, 1.5], "600 K": [0.84, 0.85, 0.91, 1.6], "900 K": [0.97, 0.97, 1.0, 1.8]}, "seebeck_mass_in_electron_masses": {"300 K": [0.8, 0.8, 0.78, 0.5], "600 K": [0.77, 0.77, 0.75, 0.48], "900 K": [0.74, 0.73, 0.72, 0.53]}, "highest_power_factor_over_relaxation_time_1e10_W_per_m_K2_s": {"300 K": 3.9, "600 K": 8.3, "900 K": 12}, "doping_at_that_power_factor_per_cm3": {"300 K": 5e+19, "600 K": 1e+20, "900 K": 2e+20}, "seebeck_coefficient_at_that_power_factor_microvolt_per_K": {"300 K": -149, "600 K": -164, "900 K": -172}, "gap_of_these_bands_eV": 2.14}, "structure": {"cell": {"a": 28.752, "b": 3.8, "c": 17.712, "beta": 125.08}, "sites": [["Nb", "4i", 0.0203, 0, 0.3707], ["Nb", "4i", 0.0613, 0, 0.1015], ["Nb", "4i", 0.0751, 0, 0.9024], ["Nb", "4i", 0.1122, 0, 0.6332], ["Nb", "4i", 0.1548, 0, 0.3714], ["Nb", "4i", 0.2079, 0, 0.9021], ["Nb", "4i", 0.2476, 0, 0.6325], ["Nb", "4i", 0.3417, 0, 0.8994], ["O", "4i", 0.015, 0, 0.9403], ["O", "4i", 0.0246, 0, 0.7828], ["O", "4i", 0.0522, 0, 0.6481], ["O", "4i", 0.0652, 0, 0.5004], ["O", "4i", 0.0919, 0, 0.3687], ["O", "4i", 0.102, 0, 0.2238], ["O", "4i", 0.1298, 0, 0.0742], ["O", "4i", 0.1447, 0, 0.9132], ["O", "4i", 0.1689, 0, 0.7802], ["O", "4i", 0.1875, 0, 0.6371], ["O", "4i", 0.2082, 0, 0.5012], ["O", "4i", 0.23, 0, 0.3581], ["O", "4i", 0.2734, 0, 0.0615], ["O", "4i", 0.2855, 0, 0.9148], ["O", "4i", 0.3041, 0, 0.7764], ["O", "4i", 0.3311, 0, 0.6404], ["O", "4i", 0.3764, 0, 0.3557], ["O", "4i", 0.4114, 0, 0.0551], ["O", "4i", 0.4255, 0, 0.9113], ["O", "4i", 0.4808, 0, 0.6472]], "relaxed_in": "r²SCAN", "starting_structure": "a calculated one from the Materials Project"}, "ground_state": {"method": "r²SCAN", "program": "dft", "energy_above_hull_meV_per_atom": 0, "magnetic_order": "none"}, "notes_on_the_results": {"notes": ["The bands have a gap of 2.14 eV, against a gap of 2.14 eV without spin–orbit coupling.", "The sums count the calculated bands' states within 1.2 eV of the band edges, with BoltzTraP2's limit on the Fermi function's argument (fd._FD_XMAX) set to 60. For the second set, our script finds the mean squared velocity at each energy in bins of 0.005 meV, on up to eight randomly shifted k-meshes.", "BoltzTraP2 interpolated the bands from 286 k-points that symmetry leaves distinct, and misses further points near the edges by about 1 meV. The crystal's lattice planes lie up to 14.5 Å apart, so each k-point near a band edge was put on a line of 16 across the zone, at right angles to those planes. As a check, the sums were repeated with lines of half as many, and with a Fourier series that is smoother from one line to the next, each time with other random shifts. That changes the given tables of Seebeck coefficients and conductivities by 3% or less, with a coefficient's size taken as at least 86 μV/K and at most 500."]}, "run_times": {"this_property": ["r²SCAN+SOC single point with band energies, 2 runs (56 atoms, 20 k-points): 92 s (bands at 28 k-points) and 3.5 min (bands at 68 k-points) on 16 vCPUs (AMD EPYC).", "r²SCAN+SOC single point with band energies, 3 runs (56 atoms, 20 k-points): from 4.0 min to 5.5 min (both of those: bands at 79 k-points) on 16 vCPUs (Intel Xeon), summing to 14 min.", "BoltzTraP2, band interpolation and Boltzmann transport, 3 runs (56 atoms, 29 bands): from 10 s (150 irreducible k-points) to 24 s (286 irreducible k-points) on 4 vCPUs (Intel Xeon), summing to 50 s.", "Together these used 5.0 vCPU-hours."]}}